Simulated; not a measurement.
{"formula": "Sc5Ga3", "space_group": "P6_3/mcm", "property": "relaxed structure and ground state", "method": {"name": "vdW-DF3-opt2", "program": "VASP 6.6.1", "in_general": "The crystal is relaxed with density functional theory in VASP, a plane-wave PAW code, using vdW-DF3-opt2, a nonlocal van der Waals functional, with spin. DFT starts from a learned potential's guess (PET-MAD or PET-OMat) where that lies near the starting structure, and from the starting structure too where the guess goes far. A few collinear magnetic orders are tried wherever a moment survives, and the relaxation keeps the starting symmetry unless such an order lowers it. All this is at 0 K, for perfectly ordered crystals, without zero-point energy, spin–orbit coupling or a Hubbard U. VASP gives the energies, forces and stresses, and our own optimiser moves the atoms and the cell, with the stress corrected for the finite cutoff."}, "structure": {"cell": {"a": 8.037, "c": 5.883}, "sites": [["Sc", "4d", "1/3", "2/3", 0], ["Sc", "6g", 0.2396, 0, 0.25], ["Ga", "6g", 0.6001, 0, 0.25]], "relaxed_in": "vdW-DF3-opt2", "starting_structure": "a calculated one from the Materials Project", "before_relaxation": {"space_group": "P6_3/mcm", "cell": {"a": 8.092, "c": 5.948}, "sites": [["Sc", "4d", "1/3", "2/3", 0], ["Sc", "6g", 0.2447, 0, 0.25], ["Ga", "6g", 0.603, 0, 0.25]]}}, "values": {"volume_Å3_per_atom": 20.57, "density_g_per_cm3": 4.38, "formation_energy_eV_per_atom": -0.541, "band_gap_eV": 0.0, "magnetic_order": "none"}, "notes_on_the_results": {"notes": ["Relaxed Sc₅Ga₃: space group P6_3/mcm, 16 atoms in the primitive cell, 20.57 Å³ per atom, 4.38 g/cm³", "Neighbours: Sc1 has 6 Ga at 2.86 Å and 8 Sc (2 at 2.94 and 6 at 3.45 Å). Sc2 has 5 Ga (2 at 2.80, 1 at 2.90 and 2 at 3.21 Å) and 10 Sc (2 at 3.34, 4 at 3.45 and 4 at 3.52 Å). Ga has 9 Sc at 2.80 to 3.21 Å. The shortest Ga–Ga distance is 3.35 Å.", "Formation energy: −0.541 eV per atom, from hcp Sc (space group P6_3/mmc) and α-Ga (space group Cmce).", "Magnetism: no moments. No lower state came from starting with parallel or opposed spins.", "Band gap (vdW-DF3-opt2): none, so it is a metal. The density of states at the Fermi level, averaged over about 0.1 eV, is 1.30 per eV per atom."]}, "run_times": {"this_calculation": ["The learned potential PET-MAD, first guess at the structure, which DFT may not use (16 atoms): 12 s on 4 vCPUs (Intel Xeon).", "VASP, vdW-DF3-opt2 single point, 10 runs (16 atoms): from 64 s (96 k-points, light settings) to 5.3 min (96 k-points, spin-polarised, light settings) on 32 vCPUs, summing to 29 min.", "The learned potential PET-OMat, finite-difference Hessian to precondition DFT's relaxation (16 atoms): 9 s on 4 vCPUs (AMD EPYC).", "VASP, vdW-DF3-opt2 relaxation (16 atoms, 80 k-points, 5 steps): 5.6 min on 32 vCPUs (Intel Xeon).", "VASP, vdW-DF3-opt2 single point with band energies (16 atoms, 175 k-points, bands at 64 k-points): 4.9 min on 32 vCPUs (Intel Xeon).", "Together these used 21 vCPU-hours."]}}